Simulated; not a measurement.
{"formula": "NiMn(SeO4)2", "space_group": "P-3m1", "property": "phonon spectrum", "method": {"name": "harmonic phonons by finite displacements in r²SCAN+U", "program": "Our DFT code for the forces and phonopy 4.13 for the interpolation, with our own scripts for the force constants and sums", "known_error": "In our tests of r²SCAN, 11 of 136 crystals with a measured structure had an imaginary mode, and in 7 crystals whose lowest mode was at 20i to 73i cm⁻¹, VASP's lay within 9 cm⁻¹ of it."}, "notes": ["The force constants are from frozen waves at 6 distinct wavevectors, on a superlattice that is at least 10 Å across.", "Its magnetic state has less symmetry than its space group, as has any distortion that comes with it, which can split modes, and where it makes two kinds of one named point, the softer is listed.", "The LO–TO splitting is from Born charges and ε∞ found by perturbation theory in our DFT code with PBEsol+U, on the crystal as relaxed in PBEsol+U, with a U of 3.9 eV on Mn and 6.2 eV on Ni, so the longitudinal modes and the highest frequency are less sure than the rest.", "The optical frequencies at Γ are without the shift of the longitudinal modes.", "The zone's boundary is listed only where a wave doubles the cell.", "The dispersion's lines are in the reciprocal axes of the conventional cell, and run from Γ up to the wave that doubles the primitive cell. A point with * is interpolated, which is least sure for the lowest branches, and can make a real mode imaginary. At ζ = 0 the longitudinal modes have their shift for that direction. The moments make some equivalent directions unlike. Each line is only one of those, and its indices don't say which.", "A negative frequency is an imaginary one.", "The remaining notes are on the crystal's structure and ground state.", "In our tests on oxides, the gap in r²SCAN with a U missed measured ones by 0.5 eV on average, and was about as often too wide as too narrow.", "r²SCAN+U can choose the wrong magnetic order, or give one to a crystal that really has none."], "caution": "Some of these results are doubtful; see the notes after them.", "values": {"has_imaginary_modes": true, "most_imaginary_frequency_cm-1": -18, "most_imaginary_at": "L", "highest_frequency_cm-1": 990, "optical_frequencies_at_gamma_cm-1": [62, 64, 81, 83, 105, 131, 160, 160, 173, 174, 178, 178, 187, 188, 298, 326, 326, 329, 329, 401, 401, 407, 407, 422, 459, 824, 824, 833, 834, 868, 883, 962, 964], "highest_longitudinal_frequency_at_gamma_cm-1": 987, "frequencies_at_zone_boundary_cm-1": {"L": [-18, 89, 92, 100, 107, 128, 136, 140, 151, 166, 178, 187, 204, 212, 213, 216, 232, 262, 288, 308, 326, 331, 382, 387, 418, 422, 431, 464, 828, 835, 846, 850, 887, 921, 961, 965], "A": [2, 12, 88, 89, 93, 94, 102, 110, 133, 136, 146, 148, 157, 158, 197, 208, 208, 293, 314, 314, 341, 341, 388, 388, 415, 416, 466, 470, 824, 825, 833, 833, 882, 884, 962, 990], "M": [46, 73, 85, 95, 97, 113, 129, 151, 158, 163, 164, 184, 206, 217, 222, 223, 224, 273, 289, 308, 331, 338, 368, 409, 413, 430, 430, 450, 825, 839, 845, 849, 880, 948, 958, 959]}, "dispersion_cm-1": {"(ζ, 0, 0)": {"ζ = 0": [0, 0, 0, 64, 81, 83, 92, 105, 131, 160, 160, 173, 174, 178, 182, 188, 261, 298, 326, 326, 329, 331, 401, 407, 407, 420, 422, 459, 824, 824, 833, 868, 883, 926, 962, 964], "ζ = 1/4*": [46, 50, 62, 85, 97, 106, 133, 134, 145, 156, 166, 169, 178, 190, 193, 200, 250, 283, 310, 324, 328, 337, 379, 406, 416, 424, 429, 454, 824, 832, 836, 866, 874, 938, 960, 961], "ζ = 1/2": [46, 73, 85, 95, 97, 113, 129, 151, 158, 163, 164, 184, 206, 217, 222, 223, 224, 273, 289, 308, 331, 338, 368, 409, 413, 430, 430, 450, 825, 839, 845, 849, 880, 948, 958, 959]}, "(ζ, ζ, 0)": {"ζ = 0": [0, 0, 0, 63, 81, 83, 93, 105, 131, 160, 160, 173, 174, 178, 182, 187, 261, 298, 326, 326, 329, 331, 401, 407, 407, 420, 422, 459, 824, 824, 833, 868, 883, 926, 962, 964], "ζ = 1/3*": [66, 67, 104, 123, 123, 132, 132, 133, 161, 183, 183, 190, 199, 199, 203, 217, 217, 255, 310, 310, 310, 332, 395, 410, 410, 427, 427, 446, 835, 835, 848, 848, 875, 948, 957, 957], "ζ = 1/2": [46, 73, 85, 95, 97, 113, 129, 151, 158, 163, 164, 184, 206, 217, 222, 223, 224, 273, 289, 308, 331, 338, 368, 409, 413, 430, 430, 450, 825, 839, 845, 849, 880, 948, 958, 959]}, "(0, 0, ζ)": {"ζ = 0": [0, 0, 0, 62, 64, 81, 83, 105, 131, 160, 160, 174, 178, 178, 187, 188, 190, 304, 326, 326, 329, 329, 401, 401, 407, 407, 459, 468, 824, 824, 833, 834, 883, 884, 962, 987], "ζ = 1/4*": [13, 15, 62, 63, 65, 103, 104, 105, 132, 138, 139, 161, 177, 178, 194, 197, 198, 299, 317, 318, 338, 338, 393, 393, 412, 413, 462, 469, 824, 825, 833, 833, 882, 884, 962, 988], "ζ = 1/2": [2, 12, 88, 89, 93, 94, 102, 110, 133, 136, 146, 148, 157, 158, 197, 208, 208, 293, 314, 314, 341, 341, 388, 388, 415, 416, 466, 470, 824, 825, 833, 833, 882, 884, 962, 990]}}, "density_of_states": {"bin_width_cm-1": 50, "percent_of_modes": [2, 9, 13, 15, 8, 4, 10, 5, 9, 3, 0, 0, 0, 0, 0, 0, 9, 5, 3, 6], "percent_imaginary": "<0.1"}, "mean_frequency_cm-1": null, "zero_point_energy_meV_per_atom": null, "vibrational_entropy_J_per_K_mol_atoms": null, "isochoric_heat_capacity_J_per_K_mol_atoms": null}, "structure": {"cell": {"a": 5.355, "c": 6.209}, "sites": [["Ni", "1a", 0, 0, 0], ["Mn", "1b", 0, 0, 0.5], ["Se", "2d", "1/3", "2/3", 0.3024], ["O", "2d", "1/3", "2/3", 0.5616], ["O", "6i", 0.163, 0.837, 0.2223]], "relaxed_in": "r²SCAN+U (U = 2.4 eV on Ni and 1.7 eV on Mn)", "starting_structure": "a calculated one from the Alexandria database"}, "ground_state": {"method": "r²SCAN+U", "program": "our DFT code", "energy_above_hull_meV_per_atom": 136, "magnetic_order": "antiferromagnetic"}, "notes_on_the_results": {"notes": ["There are imaginary modes at 2 of the 6 wavevectors that were calculated. The lowest calculated mode is 18i cm⁻¹ at L. It has 56% of its kinetic energy on Mn and 36% on O, and moves the atoms mostly perpendicular to c. Mn moves furthest. So the crystal would probably distort at 0 K, unless zero-point motion prevents it. Heat can make such a structure stable, which harmonic phonons can't show.", "The sums over the modes don't count as values, since they need every mode to be real. With every imaginary mode taken as a real one of the same size, the sums over the zone give a mean frequency of 378 cm⁻¹, a zero-point energy of 70.3 meV per atom, and at 298 K an entropy of 22.0 and a heat capacity of 18.6 J/(K·mol of atoms). The lowest gap in the spectrum runs from 341 to 367 cm⁻¹.", "The forces are those of its calculated antiferromagnetic order at 0 K."]}, "run_times": {"this_property": ["Our DFT code, r²SCAN+U single point, 101 runs (spin-polarised): from 19 s (24 atoms, 64 k-points) to 2.3 min (48 atoms, 32 k-points) on 16 vCPUs, summing to 92 min.", "Our DFT code, PBEsol+U single point (24 atoms, 36 k-points, spin-polarised): 20 s on 4 vCPUs (AMD EPYC).", "Our DFT code, PBEsol+U single point (24 atoms, 120 k-points, spin-polarised): 21 s on 16 vCPUs (AMD EPYC).", "Our DFT code, PBEsol+U relaxation (24 atoms, 36 k-points, spin-polarised, 6 steps): 13 s on 16 vCPUs (Intel Xeon).", "Our DFT code, PBEsol+U single point with band energies, 2 runs (24 atoms, 120 k-points, spin-polarised): 12 s (bands at 5 k-points) and 53 s (bands at 92 k-points) on 16 vCPUs (Intel Xeon).", "Our DFT code, PBEsol+U DFPT permittivity and Born charges with their ground state (24 atoms, 48 k-points, further k-points of its own for the field's response, spin-polarised): 1.9 min on 16 vCPUs (Intel Xeon).", "phonopy, phonon spectrum and thermal properties from given force constants (12 atoms): 15 s on 4 vCPUs (Intel Xeon).", "phonopy, phonon density of states from given force constants (12 atoms): 7 s on 4 vCPUs (Intel Xeon).", "phonopy, phonon dispersion from given force constants (12 atoms): 1 s on 4 vCPUs (Intel Xeon).", "Together these used 25 vCPU-hours."]}}